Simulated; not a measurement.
{"formula": "LaCeHgO2", "space_group": "I4mm", "property": "optical response and colour of a metal", "method": {"name": "r²SCAN", "program": "dft", "known_error": "In our tests on 21 metals, its reflectance near 633 nm missed the measured one by 4 percentage points in the median, but by 19 to 28 in copper, TiN and AuAl₂, and in an earlier test by 38 in VN."}, "notes": ["The spectrum is that of independent particles, without local fields or spin–orbit coupling. The free electrons' damping isn't calculated, but taken as 0.1 eV. The transitions between bands are smeared by 0.1 eV, and their lifetimes, which would smooth peaks and dips, are left out.", "A reflectance is a flat surface's at normal incidence, and the colour is that of its mirror reflection in daylight. They and ε are means over polarisations. The film is free-standing and has that mean ε, and the sunlight is AM1.5G. The sphere is far smaller than the wavelength, and a value for a range is a mean over photon energy. The dip is the lowest clear local minimum from 390 to 750 nm, and its place is only rough.", "These are the figures of the magnetic order that is given, and can change much with that order. The plasma energy and colour can be far off if the moments are false. Correlation, which makes the electrons of a narrow f band heavier, is left out, so the real plasma energies are probably lower. r²SCAN misplaces the f levels of La and Ce, so the transitions from or to them are unreliable.", "The lowest plasmon is taken as the first energy at which ε₁ rises through zero with an ε₂ under 2, or under 5 if that zero is sharp. The strongest peak of energy loss can lie far higher. Over 8 eV ε₁ often grazes zero, so the plasmon can be many eV wide, and another zero could have counted. Its energy hasn't been tested against measurement.", "The remaining notes are on the crystal's structure and ground state.", "r²SCAN leaves the 4f electron of trivalent Ce at the Fermi level, which can make an insulator a metal. A partly filled 4f shell has several states in r²SCAN, and a calculation can end in one that is up to 0.1 eV per atom above the lowest.", "Without a U, r²SCAN can turn an insulating oxide or halide with moments into a metal.", "r²SCAN can give a metal moments that are too large, or that the real one lacks, and can choose the wrong order."], "caution": "The crystal's structure or ground state is in some doubt; see the notes after the results.", "values": {"unscreened_plasma_energy_of_free_electrons_eV": 3.07, "least_unscreened_plasma_energy_over_polarisations_eV": 1.68, "polarisation_of_plasmon_and_onset": "across c", "lowest_plasmon_eV": 12.82, "interband_onset_eV": null, "reflectance_percent": {"450 nm": 25, "550 nm": 24, "633 nm": 30, "650 nm": 31}, "permittivity_at_633_nm": {"ε1": 0.71, "ε2": 4.0}, "dip_in_reflectance": {"wavelength_nm": 490, "reflectance_percent": 20}, "interband_ε2": {"0.5 eV": 31, "0.75 eV": 23, "1 eV": 13, "1.25 eV": 7.0, "1.5 eV": 4.1, "2 eV": 3.9, "3 eV": 2.5, "5 eV": 6.2}, "colour_CIELAB": {"L*": 57, "a*": 8, "b*": 3, "C*": 8}, "sunlight_absorbed_by_an_opaque_piece_percent": 57, "daylight_through_a_10_nm_film_percent": 69, "width_of_hyperbolic_range_eV": 0.05, "absorption_of_a_small_sphere_in_water_um2_per_um3": {"400 to 700 nm": 29, "700 to 1350 nm": 16}, "mean_interband_ε2_from_800_to_2500_nm": 14}, "structure": {"cell": {"a": 4.118, "c": 12.841}, "sites": [["La", "2a", 0, 0, 0], ["Ce", "2a", 0, 0, 0.3182], ["Hg", "2a", 0, 0, 0.6564], ["O", "4b", 0, 0.5, 0.4038]], "relaxed_in": "r²SCAN", "starting_structure": "a calculated one from the Alexandria database"}, "ground_state": {"method": "r²SCAN", "program": "dft", "energy_above_hull_meV_per_atom": 0, "magnetic_order": "ferromagnetic", "kind_of_order_is_decided_in_this_method": false}, "notes_on_the_results": {"notes": ["The free electrons' plasma energy is 3.07 eV (3.6 across c and 1.7 along c). The plasmon is given for light polarised across c, where the crystal conducts best. That polarisation's ε₁ first rises through zero at 2.27 eV, but with an ε₂ of 3.8 that is too damped to count as a plasmon. With such a loss a zero counts only if its width is under a fifth of its energy, and this one's width is 2.18 eV. The lowest zero that is sharp, or has little loss, is the plasmon at 12.82 eV.", "Up to 8 eV, the mean ε₂ of the transitions between bands has a local peak of 6.4 at 5.0 eV. For light polarised across c, the ε₂ of the transitions between bands is already over 1 at 0.3 eV, the lowest energy that is looked at, so no onset is given. A clear window, in which it stays under 1 just above the plasmon, is looked for only where the plasmon lies under 5 eV.", "At 633 nm, by axis, ε is −1.1 + 4.0i across c and 4.3 + 4.0i along c. Depending on the polarisation, it reflects 35% across c and 21% along c, a contrast of 14 points.", "Between 0.5 and 5 eV, a small sphere of it in water absorbs with its most prominent peak at 1.76 eV, where its cross-section for each volume is 37 μm² per μm³ and ε is −3.0 + 3.6i for the polarisation that absorbs most. The sphere's plasmon needs ε₁ near −3.5 and a small ε₂.", "From 1.66 eV to 1.71 eV the crystal is hyperbolic: ε₁ is negative for one polarisation and positive for another, and in both larger in size than ε₂. The loss matters least at 1.68 eV, where ε is −4.1 + 3.8i across c and 3.2 + 3.0i along c. Its lower end is set by the positive ε₁, and just beyond it ε is 3.0 + 3.1i along c. Its upper end is set by the negative ε₁, and just beyond it ε is −3.6 + 3.7i across c.", "The remaining notes are on the crystal's structure and ground state.", "The magnetic order is undecided, since the states that were compared may fill their orbitals differently."]}, "run_times": {"this_property": ["r²SCAN single point with independent-particle optics (5 atoms, 800 k-points, 56 empty bands, k·p interpolation between the k-points, spin-polarised): 43 min on 4 vCPUs (Intel Xeon)."]}}